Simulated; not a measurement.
{"formula": "MoBr3", "space_group": "Pmmn", "property": "relaxed structure and ground state", "method": {"name": "rev-vdW-DF2", "program": "VASP 6.6.1", "in_general": "The crystal is relaxed with density functional theory in VASP, a plane-wave PAW code, using rev-vdW-DF2, a nonlocal van der Waals functional, with spin. DFT starts from a learned potential's guess (PET-MAD or PET-OMat) where that lies near the starting structure, and from the starting structure too where the guess goes far. A few collinear magnetic orders are tried wherever a moment survives, and the relaxation keeps the starting symmetry unless such an order lowers it. All this is at 0 K, for perfectly ordered crystals, without zero-point energy, spin–orbit coupling or a Hubbard U. VASP gives the energies, forces and stresses, and our own optimiser moves the atoms and the cell, with the stress corrected for the finite cutoff."}, "structure": {"origin_choice": 2, "cell": {"a": 6.021, "b": 11.408, "c": 6.6}, "sites": [["Mo", "4f", 0.0267, 0.25, 0.2416], ["Br", "2a", 0.25, 0.25, 0.9096], ["Br", "2b", 0.25, 0.75, 0.4525], ["Br", "4e", 0.25, 0.0834, 0.4071], ["Br", "4e", 0.25, 0.5969, 0.9111]], "relaxed_in": "rev-vdW-DF2", "starting_structure": "a measured one from the Crystallography Open Database", "before_relaxation": {"space_group": "Pmmn", "origin_choice": 2, "cell": {"a": 6.077, "b": 11.442, "c": 6.605}, "sites": [["Mo", "4f", 0.0135, 0.25, 0.2461], ["Br", "2a", 0.25, 0.25, 0.9273], ["Br", "2b", 0.25, 0.75, 0.4427], ["Br", "4e", 0.25, 0.0896, 0.4069], ["Br", "4e", 0.25, 0.5955, 0.9082]]}}, "values": {"volume_Å3_per_atom": 28.34, "density_g_per_cm3": 4.92, "formation_energy_eV_per_atom": -0.55, "band_gap_eV": 1.12, "least_direct_gap_eV": 1.18, "magnetic_order": "antiferromagnetic", "net_spin_moment_μB_per_formula_unit": 0.0, "largest_atomic_spin_moment_μB": 1.5}, "measured": ["Measured at 298 K: a = 6.077 Å, b = 11.442 Å and c = 6.605 Å (Merlino et al., Chemistry of Materials, 2004; COD 4000455). The relaxed volume is 1.3% smaller. In the measured cell, the relaxed fractional coordinates put every atom within 0.12 Å of its measured place. One Mo atom's nearest Mo in the measured crystal lies at 2.87 Å, and in the relaxed one those two lie 2.69 Å apart. Either the calculation or the measurement may be at fault, since published coordinates are often much less sure than the cell."], "notes_on_the_results": {"notes": ["Relaxed MoBr₃: space group Pmmn, 16 atoms in the primitive cell, 28.34 Å³ per atom, 4.92 g/cm³", "Neighbours: Mo has 6 Br (3 at 2.57 and 3 at 2.62 Å) and 1 Mo at 2.69 Å [MoBr₆ octahedron, angles 84 to 95°]. Br1 has 2 Mo at 2.57 Å (63° apart). Br2 has 2 Mo at 2.62 Å (79° apart). Br3 has 2 Mo at 2.57 Å (63° apart). Br4 has 2 Mo at 2.62 Å (79° apart).", "The strongest bonds, judged by their lengths, form chains, and the shortest contact between those is Br–Br at 3.77 Å.", "DFT ends in this structure both from the starting structure and from a learned potential's guess.", "Formation energy: −0.550 eV per atom, from bcc Mo (space group Im-3m) and solid Br₂ (space group Cmce).", "Magnetism: antiferromagnetic, with no net moment. Spins are opposed in all of the Mo–Mo pairs at 2.69 Å and in all at 3.33 Å. The spins form alternating (110) layers, 2.4 to 2.9 Å apart. The moments within atomic spheres, whose radii are about 0.4 of each atom's shortest bond and so grow with it, are Mo ±1.50 μB.", "This is the lowest state found from 28 collinear starts. On one structure close to the final one, rougher runs with fewer k-points give the states these energies in meV per Mo, by the share of Mo–Mo pairs that are opposed: this order (all at 2.69 Å, all at 3.33 Å, all at 6.54 Å and none at 6.60 Å), −82; all at 2.69 Å, all at 3.33 Å, half at 6.54 Å and none at 6.60 Å, −81; all at 2.69 Å, all at 3.33 Å, all at 6.54 Å and all at 6.60 Å, −81; all at 2.69 Å, all at 3.33 Å, none at 6.54 Å and none at 6.60 Å, −81; parallel, 0. With each relaxed and with the full k-points, this state lies 65 meV per Mo below parallel spins. The list leaves out further states, from −70 up.", "Parallel spins gain 6.5 meV per Mo over the state without moments, to which they first led, when they are relaxed from the opposed order's symmetrised structure and larger moments. That shifts atoms by up to 0.16 Å, and the gain includes any tilts or other moves that come with it. The comparison of the orders is with that state.", "Band gap (rev-vdW-DF2): 1.12 eV, indirect, from Γ to the zone-boundary point k = (0.5, 0.5, 0.5). The least direct gap is 1.18 eV, at Γ. Here k is in the reciprocal axes of the conventional cell."]}, "run_times": {"this_calculation": ["VASP, rev-vdW-DF2 single point, 38 runs: from 43 s (16 atoms, 24 k-points, light settings) to 7.4 min (32 atoms, 12 k-points, spin-polarised, light settings) on 32 vCPUs, summing to 2.0 h.", "The learned potential PET-OMat, finite-difference Hessian to precondition DFT's relaxation, 18 runs: from 8 s (16 atoms) to 12 s (32 atoms) on 4 vCPUs (Intel Xeon), summing to 2.6 min.", "VASP, rev-vdW-DF2 relaxation, 18 runs: from 3.0 min (16 atoms, 12 k-points, 4 steps) to 33 min (32 atoms, 12 k-points, spin-polarised, 9 steps) on 32 vCPUs, summing to 2.9 h.", "VASP, rev-vdW-DF2 single point with band energies (16 atoms, 64 k-points, bands at 104 k-points, spin-polarised): 7.7 min on 32 vCPUs (Intel Xeon).", "Together these used 162 vCPU-hours."]}}